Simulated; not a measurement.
{"formula": "CaCuScTe3", "space_group": "P2_1/m", "property": "band gap", "method": {"name": "HSE06, without phonons or spin–orbit coupling, but for the values that name the coupling", "program": "dft", "known_error": "In our tests on 80 compounds of Cu or Ag, HSE06 missed the measured gap by 0.35 eV on average, and was usually too narrow."}, "notes": ["The change that spin–orbit coupling makes to the gap is from HSE06 made self-consistent with it.", "Coordinates of k are in the reciprocal axes of the conventional cell."], "structure": {"cell": {"a": 8.273, "b": 4.133, "c": 9.711, "beta": 103.53}, "sites": [["Ca", "2e", 0.2006, 0.25, 0.2726], ["Cu", "2e", 0.0729, 0.25, 0.5797], ["Sc", "2e", 0.6774, 0.25, 0.1672], ["Te", "2e", 0.0851, 0.25, 0.8542], ["Te", "2e", 0.5767, 0.25, 0.851], ["Te", "2e", 0.7453, 0.25, 0.4716]], "relaxed_in": "r²SCAN+rVV10", "starting_structure": "a calculated one from the Alexandria database"}, "values": {"band_gap_eV": 0.86, "gap_type": "indirect, but nearly direct", "valence_top_at": "Γ", "conduction_bottom_at": "zone-boundary point k = (0, 0, 0.5)", "least_direct_gap_eV": 0.89, "least_direct_gap_at": "Γ", "band_gap_with_spin_orbit_eV": 0.68, "least_direct_gap_with_spin_orbit_eV": 0.71}, "ground_state": {"method": "r²SCAN+rVV10", "program": "dft", "energy_above_hull_meV_per_atom": 10, "band_gap_eV": 0.36, "band_gap_with_spin_orbit_eV": 0.25, "magnetic_order": "none"}, "notes_on_the_results": {"notes": ["The coupling changes the ground state's gap, and its direct gaps on average, by so little that the bands are taken not to be inverted by it."]}, "run_times": {"this_property": ["HSE06 single point with band energies, 3 runs (12 atoms): from 32 s (12 k-points, bands at 4 k-points) to 47 s (48 k-points, bands at 3 k-points) on 16 vCPUs (AMD EPYC), summing to 1.9 min.", "HSE06 single point, 3 runs (12 atoms): from 47 s (12 k-points) to 2.5 min (48 k-points) on 16 vCPUs (AMD EPYC), summing to 4.4 min.", "HSE06+SOC single point (12 atoms, 30 k-points): 3.9 min on 16 vCPUs (AMD EPYC).", "HSE06+SOC single point with band energies (12 atoms, 30 k-points, bands at 7 k-points): 6.5 min on 16 vCPUs (AMD EPYC).", "Together these used 4.4 vCPU-hours."]}}